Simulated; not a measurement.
{"formula": "PdAsS", "space_group": "Pca2_1", "property": "optical response and colour of a metal", "method": {"name": "r²SCAN", "program": "dft", "known_error": "In our tests on 21 metals, its reflectance near 633 nm missed the measured one by 4 percentage points in the median, but by 19 to 28 in copper, TiN and AuAl₂, and in an earlier test by 38 in VN."}, "notes": ["The spectrum is that of independent particles, without local fields or spin–orbit coupling. The free electrons' damping isn't calculated, but taken as 0.1 eV. The transitions between bands are smeared by 0.1 eV, and their lifetimes, which would smooth peaks and dips, are left out.", "A reflectance is a flat surface's at normal incidence, and the colour is that of its mirror reflection in daylight. They and ε are means over polarisations. The film is free-standing and has that mean ε, and the sunlight is AM1.5G. The sphere is far smaller than the wavelength, and a value for a range is a mean over photon energy. The dip is the lowest clear local minimum from 390 to 750 nm, and its place is only rough.", "The lowest plasmon is taken as the first energy at which ε₁ rises through zero with an ε₂ under 2, or under 5 if that zero is sharp. The strongest peak of energy loss can lie far higher. Over 8 eV ε₁ often grazes zero, so the plasmon can be many eV wide, and another zero could have counted. Its energy hasn't been tested against measurement."], "caution": "The crystal's structure or ground state is in some doubt; see the notes after the results.", "values": {"unscreened_plasma_energy_of_free_electrons_eV": 3.4, "least_unscreened_plasma_energy_over_polarisations_eV": 2.86, "polarisation_of_plasmon_and_onset": "along c", "lowest_plasmon_eV": 20.03, "interband_onset_eV": null, "reflectance_percent": {"450 nm": 42, "550 nm": 44, "633 nm": 50, "650 nm": 50}, "permittivity_at_633_nm": {"ε1": 3.4, "ε2": 19}, "dip_in_reflectance": {"wavelength_nm": 460, "reflectance_percent": 42}, "interband_ε2": {"0.5 eV": 47, "0.75 eV": 27, "1 eV": 14, "1.25 eV": 13, "1.5 eV": 17, "2 eV": 18, "3 eV": 16, "5 eV": 6.0}, "colour_CIELAB": {"L*": 73, "a*": 4, "b*": 3, "C*": 5}, "sunlight_absorbed_by_an_opaque_piece_percent": 50, "daylight_through_a_10_nm_film_percent": 30, "width_of_hyperbolic_range_eV": 0.0, "absorption_of_a_small_sphere_in_water_um2_per_um3": {"400 to 700 nm": 14, "700 to 1350 nm": 6.6}, "mean_interband_ε2_from_800_to_2500_nm": 20}, "structure": {"cell": {"a": 5.995, "b": 5.987, "c": 5.994}, "sites": [["Pd", "4a", -0.001, 0.2492, 0], ["As", "4a", 0.1111, 0.6366, 0.1129], ["S", "4a", 0.106, 0.1419, 0.3966]], "relaxed_in": "r²SCAN", "starting_structure": "a calculated one from the Alexandria database"}, "ground_state": {"method": "r²SCAN", "program": "dft", "energy_above_hull_meV_per_atom": 12, "magnetic_order": "none"}, "notes_on_the_results": {"notes": ["The free electrons' plasma energy is 3.40 eV (2.9 along a, 3.1 along b and 4.1 along c). The plasmon is given for light polarised along c, where the crystal conducts best. That polarisation's ε₁ first rises through zero at 0.96 eV, but with an ε₂ of 13 that is too damped to count as a plasmon. The lowest zero that is sharp, or has little loss, is the plasmon at 20.03 eV.", "Up to 8 eV, the mean ε₂ of the transitions between bands has local peaks of 19 at 1.8 eV and 16 at 3.0 eV. For light polarised along c, the ε₂ of the transitions between bands is already over 1 at 0.3 eV, the lowest energy that is looked at, so no onset is given. A clear window, in which it stays under 1 just above the plasmon, is looked for only where the plasmon lies under 5 eV.", "At 633 nm, depending on the polarisation, it reflects 46% along a, 52% along b and 51% along c, a contrast of 6 points.", "Between 0.5 and 5 eV, a small sphere of it in water absorbs with its most prominent peak at 1.20 eV, where its cross-section for each volume is 7.2 μm² per μm³ and ε is −0.78 + 14i for the polarisation that absorbs most. By 5 eV that cross-section has risen further, to 68. The sphere's plasmon needs ε₁ near −3.5 and a small ε₂.", "From 4.96 eV to 5.44 eV, ε₁ is negative for one polarisation and positive for another, and that is the widest of several such stretches. But to count as hyperbolic it has to be larger in size than ε₂ in both, and no such range is 0.05 eV wide. Within that stretch it comes nearest at 5.24 eV, where ε is −0.09 + 5.9i along a, 0.35 + 5.9i along b and −0.35 + 5.8i along c.", "The remaining notes are on the crystal's structure and ground state.", "The crystal lies 12 meV per atom above another structure of this formula, a measured one (COD 9012262) in space group P2_13."]}, "run_times": {"this_property": ["r²SCAN single point with independent-particle optics (12 atoms, 250 k-points, 164 bands, k·p interpolation between the k-points): 2.8 min on 4 vCPUs (AMD EPYC)."]}}